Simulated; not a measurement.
{"formula": "SrPdAg3", "space_group": "P2_1/m", "property": "electric field gradients and quadrupole couplings", "method": {"name": "r²SCAN", "program": "our DFT code", "known_error": "In our tests on 74 crystals, 83 quadrupole couplings of various elements lay typically 10% from the measured ones, and within 25% four times in five, though small ones can be far off."}, "notes": ["The gradients are for atoms at rest. Vzz is the tensor's principal value of largest size. A coupling is the size of eQVzz/h, for the isotope's tabulated quadrupole moment Q (Stone, IAEA, INDC(NDS)-0833, 2021). A site's number counts its element's sites in the structure's order.", "The gradient at Pd is what is left of large parts that cancel. In our repeats of gradients over 0.3 × 10²¹ V/m² that passed our other checks, our DFT code's and VASP's sizes differed by over a quarter at 3 of 36 sites of Pd and 12 of 55 of Pt."], "caution": "Some of these results are doubtful; see the notes after them.", "values": {"sites": {"Sr": {"Vzz_1e21_V_per_m2": -4.66, "asymmetry": 0.91, "isotope": "87Sr", "quadrupole_coupling_size_MHz": 34.3, "highest_NQR_line_MHz": 5.32}, "Pd": {"Vzz_1e21_V_per_m2": 8.51, "asymmetry": 0.65, "Vzz_axis": "at 58° to its shortest bond (to Ag)", "isotope": "105Pd", "quadrupole_coupling_size_MHz": 136, "highest_NQR_line_MHz": 38.1}, "Ag1": {"Vzz_1e21_V_per_m2": -9.82, "asymmetry": 0.23}, "Ag2": {"Vzz_1e21_V_per_m2": 5.97, "asymmetry": 0.06}}}, "structure": {"cell": {"a": 5.52, "b": 5.658, "c": 7.249, "beta": 110.79}, "sites": [["Sr", "2e", 0.2086, 0.25, 0.1516], ["Pd", "2e", 0.6108, 0.25, 0.9698], ["Ag", "2e", 0.6743, 0.25, 0.6128], ["Ag", "4f", 0.2114, 0.0077, 0.6775]], "relaxed_in": "r²SCAN", "starting_structure": "a calculated one from the Alexandria database"}, "ground_state": {"method": "r²SCAN", "program": "our DFT code", "energy_above_hull_meV_per_atom": 68, "magnetic_order": "none"}, "notes_on_the_results": {"notes": ["By Löwdin's projections, Pd's d orbitals hold 9.52 electrons, and dxy + dx²−y² − (dxz + dyz)/2 − dz² is 0.00, with z along the axis of Vzz. These counts move charge from anions to cations, so they compare only between sites with like neighbours, and to about 0.03 electron. A positive imbalance makes Vzz more positive, but uneven p orbitals, which aren't counted, often outweigh it.", "At Sr, Ag1 and Ag2, a coarser mesh of k-points may change the gradient by up to a quarter, or by 0.04 × 10²¹ V/m² where it is small.", "Where the asymmetry is near 1, Vzz's sign and axis say little."]}, "run_times": {"this_property": ["Our DFT code, r²SCAN single point with electric field gradients, 2 runs (10 atoms): 30 s (882 k-points) and 37 s (1,760 k-points) on 16 vCPUs.", "Our DFT code, r²SCAN single point (10 atoms, 420 k-points): 14 s on 16 vCPUs (AMD EPYC).", "Together these used 22 vCPU-minutes."]}}